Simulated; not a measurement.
{"formula": "Zr3AuC2", "space_group": "P6_3/mmc", "property": "Bader charges", "method": {"name": "r²SCAN, with Bader's analysis of the density", "program": "our DFT code", "known_error": "In our tests on over 100 crystals, our DFT code's and VASP's mean charges of an element differed by 0.01 e in the median, and by about 0.3 e at most, in perchlorates, where our DFT code's match a calculation with all the electrons."}, "notes": ["Sites are numbered by element in the order of the structure's list, and are given only where an element's atoms differ by 0.05 e or more.", "A Bader charge is not an oxidation state: in a salt it's usually smaller, and in an alloy it also counts how the atoms share the space.", "Our own script averages the atoms' charges, and gives any maximum of the density on a bond between two like atoms of a non-metal or metalloid to those atoms.", "Electrons between the atoms, as in an electride, count as an atom's unless the density has a maximum there.", "The values leave out spin–orbit coupling."], "caution": "The crystal's structure or ground state is in some doubt; see the notes after the results.", "structure": {"cell": {"a": 3.357, "c": 19.318}, "sites": [["Zr", "2a", 0, 0, 0], ["Zr", "4f", "1/3", "2/3", 0.135], ["Au", "2b", 0, 0, 0.25], ["C", "4f", "1/3", "2/3", 0.5729]], "relaxed_in": "r²SCAN", "starting_structure": "a calculated one from the Open Quantum Materials Database"}, "values": {"mean_charges_e": {"Zr": 1.84, "Au": -1.29, "C": -2.11}, "charges_of_unlike_sites_e": {"Zr1": 1.91, "Zr2": 1.8}, "mean_basin_volumes_Å3": {"Zr": 12.7, "Au": 26.5, "C": 14.8}}, "ground_state": {"method": "r²SCAN", "program": "our DFT code", "energy_above_hull_meV_per_atom": 19, "magnetic_order": "ferromagnetic", "kind_of_order_is_decided_in_this_method": false}, "notes_on_the_results": {"notes": ["The remaining notes are on the crystal's structure and ground state.", "The magnetic order is undecided, since the lowest states are too close to rank with confidence. DFT often gives a metal weak moments that the real one lacks, so this one's may not be real."]}, "run_times": {"this_property": ["Our DFT code, r²SCAN single point with Bader charges (12 atoms, 675 k-points, spin-polarised): 26 s on 16 vCPUs (AMD EPYC)."]}}